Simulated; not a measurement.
{"formula": "EuZrP2", "space_group": "R-3m", "property": "magnetic ground state among collinear orders", "method": {"name": "r²SCAN", "program": "dft", "known_error": "On compounds whose moments are Eu's in our tests, it told rightly whether a magnet has a net moment or is an antiferromagnet in 40 of 65, gave a net moment to 25 of the 51 antiferromagnets, and gave moments to all 6 that have no magnetic order. Its competing phases and elements may have used any of our builds. Put on one zero, their energies agreed within 0.13 meV per atom in nine of ten, but about one magnetic run in fifty ended in another state."}, "notes": ["The moments are spins alone, and a site's is that within a sphere whose radius is about 0.4 of its atom's shortest bond.", "r²SCAN can make the volume of a compound of divalent Eu 5% too small.", "r²SCAN can choose the wrong magnetic order in a metal."], "caution": "Some of these results are doubtful; see the notes after them.", "structure": {"cell": {"a": 3.894, "c": 19.824}, "sites": [["Eu", "3a", 0, 0, 0], ["Zr", "3b", 0, 0, 0.5], ["P", "6c", 0, 0, 0.2411]], "relaxed_in": "r²SCAN", "starting_structure": "a calculated one from the Alexandria database"}, "values": {"magnetic_order": "antiferromagnetic", "kind_of_order_is_decided_in_this_method": true, "net_moment_μB_per_formula_unit": 0.0, "site_moments_μB": {"Eu": [6.62, -6.62], "P": [0.04, -0.04]}, "list_of_orders": [{"order": "the ground state's order (spins opposed in none of the Eu–Eu pairs at 3.89 Å, none at 6.74 Å and all at 6.98 Å)", "energy_meV_per_magnetic_atom": -6.7}, {"order": "parallel spins", "energy_meV_per_magnetic_atom": 0}, {"order": "spins opposed in 2/3 of the Eu–Eu pairs at 3.89 Å, 2/3 at 6.74 Å and 2/3 at 6.98 Å", "energy_meV_per_magnetic_atom": 3.7}, {"order": "spins opposed in 2/3 of the Eu–Eu pairs at 3.89 Å, 1/3 at 6.74 Å and 2/3 at 6.98 Å", "energy_meV_per_magnetic_atom": 4.7}]}, "ground_state": {"method": "r²SCAN", "program": "dft", "energy_above_hull_meV_per_atom": 0}, "notes_on_the_results": {"notes": ["By their coarse meshes of k-points, the list's energies can be several meV off.", "Spins are parallel out to 6.74 Å, and opposed in all of the Eu–Eu pairs at 6.98 Å and in none at 7.79 Å. The spins form alternating (001) layers, 6.6 Å apart.", "This is the lowest state found from six collinear starts. The list's distances and energies, per Eu, are from rougher runs with fewer k-points, on the structure relaxed from parallel spins. With the full k-points, and relaxed only where that promised a gain, this state lies 6.7 meV per Eu below parallel spins. Relaxing this order promised next to no gain, so its structure is the one to which the parallel start relaxed. The list leaves out further states, from +8.0 up.", "r²SCAN puts europium's filled 4f states too high, which often closes a gap. In that functional the crystal's electrons nearly fill whole bands, so the real one may well be a semiconductor."]}}